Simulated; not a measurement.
{"formula": "MoSeS", "space_group": "P-6m2", "property": "Seebeck coefficient against doping and temperature", "of": {"carriers": "holes"}, "method": {"name": "Boltzmann equation at a constant relaxation time, on HSE06's bands with spin–orbit coupling, as our own script fitted them to its levels and r²SCAN's", "program": "The DFT code and BoltzTraP2 26.3.1", "known_error": "In our tests on 16 doped crystals with gaps under 1 eV in r²SCAN, it missed 66 measured coefficients by 20 μV/K in the median, and nine in ten by under 70. Our checks add no k-points between the lines that a note describes, so a value can occasionally be off by several times what they show, above all where many bands cross near an edge, as in a supercell."}, "notes": ["Each mass is that of one parabolic band with as many holes and the same conductivity or Seebeck coefficient. Those are of the holes alone, and count the undoped crystal's own among them.", "The values without an axis are for grains of all orientations side by side.", "While one sign of carrier conducts, the coefficient depends on how the relaxation time changes with energy, and not on its length. The second set of values has scattering in proportion to the density of states, which in doped crystals missed measurements by more, nearly always falling short, and sometimes had the wrong sign.", "The highest power factor is sought among the dopings of 10¹⁷ to 10²¹ per cm³ that give the coefficient the carriers' own sign, and leave the Fermi level within 0.5 eV of the gap.", "Doping only moves the Fermi level in the static crystal's bands, which is crude at 10²¹ per cm³. Phonon drag and polarons are left out, and whether the crystal can be so doped or so heated isn't calculated."], "caution": "Some of these results are doubtful; see the notes after them.", "values": {"net_doping_per_cm3": [1e+18, 1e+19, 1e+20, 1e+21], "seebeck_coefficient_microvolt_per_K": {"300 K": [542, 344, 154, 37], "600 K": [619, 421, 227, 79], "900 K": [396, 470, 279, 116]}, "seebeck_coefficient_with_scattering_by_density_of_states_microvolt_per_K": {"300 K": [513, 316, 130, -1], "600 K": [582, 384, 189, 23], "900 K": [241, 417, 228, 52]}, "seebeck_coefficient_by_axis_microvolt_per_K": {"a": {"300 K": [541, 343, 153, 40], "600 K": [617, 420, 226, 80], "900 K": [367, 468, 279, 117]}, "c": {"300 K": [546, 350, 164, 20], "600 K": [628, 430, 236, 68], "900 K": [656, 478, 282, 110]}}, "conductivity_over_relaxation_time_1e18_per_ohm_m_s": {"300 K": [0.033, 0.33, 3.2, 24], "600 K": [0.03, 0.3, 2.9, 23], "900 K": [0.039, 0.27, 2.7, 22]}, "conductivity_over_relaxation_time_by_axis_1e18_per_ohm_m_s": {"a": {"300 K": [0.044, 0.44, 4.3, 32], "600 K": [0.04, 0.4, 3.9, 31], "900 K": [0.052, 0.36, 3.5, 29]}, "c": {"300 K": [0.011, 0.11, 1.1, 9.7], "600 K": [0.011, 0.11, 1.1, 8.8], "900 K": [0.011, 0.099, 0.97, 8.1]}}, "undoped_seebeck_coefficient_microvolt_per_K": {"600 K": -207, "900 K": -146}, "undoped_seebeck_coefficient_with_scattering_by_density_of_states_microvolt_per_K": {"600 K": -375, "900 K": -300}, "undoped_seebeck_coefficient_by_axis_microvolt_per_K": {"a": {"600 K": -265, "900 K": -188}, "c": {"600 K": 1011, "900 K": 698}}, "undoped_conductivity_over_relaxation_time_1e18_per_ohm_m_s": {"600 K": 0.00087, "900 K": 0.031}, "undoped_conductivity_over_relaxation_time_by_axis_1e18_per_ohm_m_s": {"a": {"600 K": 0.0012, "900 K": 0.044}, "c": {"600 K": 0.00012, "900 K": 0.0044}}, "undoped_carriers_of_each_sign_per_cm3": {"600 K": 1.1e+16, "900 K": 4.3e+17}, "fermi_level_below_the_valence_band_top_eV": {"300 K": [-0.1, -0.04, 0.04, 0.24], "600 K": [-0.25, -0.13, 0.0, 0.22], "900 K": [-0.42, -0.25, -0.06, 0.2]}, "conductivity_mass_in_electron_masses": {"300 K": [0.85, 0.85, 0.88, 1.1], "600 K": [0.93, 0.93, 0.96, 1.2], "900 K": [1.0, 1.0, 1.1, 1.3]}, "seebeck_mass_in_electron_masses": {"300 K": [1.5, 1.4, 1.4, 1.3], "600 K": [1.3, 1.3, 1.3, 1.4], "900 K": [1.3, 1.3, 1.3, 1.4]}, "highest_power_factor_over_relaxation_time_1e10_W_per_m_K2_s": {"300 K": 7.6, "600 K": 17, "900 K": 30}, "doping_at_that_power_factor_per_cm3": {"300 K": 9e+19, "600 K": 3e+20, "900 K": 7e+20}, "seebeck_coefficient_at_that_power_factor_microvolt_per_K": {"300 K": 160, "600 K": 156, "900 K": 137}, "gap_of_these_bands_eV": 0.97}, "structure": {"cell": {"a": 3.237, "c": 12.767}, "sites": [["Mo", "1a", 0, 0, 0], ["Mo", "1d", "1/3", "2/3", 0.5], ["Se", "2g", 0, 0, 0.3683], ["S", "2h", "1/3", "2/3", 0.1203]], "relaxed_in": "r²SCAN+rVV10", "starting_structure": "a calculated one from the Materials Project"}, "ground_state": {"method": "r²SCAN+rVV10", "program": "dft", "energy_above_hull_meV_per_atom": 13, "magnetic_order": "none"}, "notes_on_the_results": {"notes": ["The bands are r²SCAN's, corrected by a fit to HSE06's own levels at 54 k-points. Near the edges the fit misses a point that is left out of it by about 7 meV, on average.", "The bands have a gap of 0.97 eV, against a gap of 0.64 eV in r²SCAN with spin–orbit coupling.", "The sums count the calculated bands' states within 1.2 eV of the band edges, with BoltzTraP2's limit on the Fermi function's argument (fd._FD_XMAX) set to 60. For the second set, our script finds the mean squared velocity at each energy in bins of 0.005 meV, on up to eight randomly shifted k-meshes.", "BoltzTraP2 interpolated the bands from 621 k-points that symmetry leaves distinct, and misses further points near the edges by about 1 meV. The crystal's lattice planes lie up to 12.8 Å apart, so each k-point near a band edge was put on a line of 12 across the zone, at right angles to those planes. As a check, the sums were repeated with lines of half as many, and with a Fourier series that is smoother from one line to the next, each time with other random shifts. That changes the given tables of Seebeck coefficients and conductivities by 2% or less, with a coefficient's size taken as at least 86 μV/K and at most 500.", "The undoped crystal's own electrons and holes change the coefficient by 10 μV/K or more up to 10¹⁸ per cm³ at 900 K, and the second set's often at heavier doping and lower temperature too. Those values hang on the gap, and on giving electrons and holes the same relaxation time.", "The undoped values hang on the gap, and the coefficient above all on the assumption that electrons and holes have the same relaxation time. At 600 K they hold only for a perfect crystal, since a real one's defects can outnumber so few carriers. At 300 K so few carriers cross the gap that they aren't given.", "The remaining notes are on the crystal's structure and ground state.", "The crystal's relaxation moved far from the starting structure.", "The crystal's relaxation began in space group Amm2 with 6 atoms in the primitive cell, and ended within 0.03 Å of the higher symmetry of space group P-6m2.", "At its size, the gap in r²SCAN+rVV10 is typically 20 to 40% too narrow, by our tests, and can be under half the real one."]}, "run_times": {"this_property": ["r²SCAN single point, 2 runs (6 atoms): 10 s (432 k-points) and 11 s (96 k-points) on 4 vCPUs.", "r²SCAN single point with band energies, 2 runs (6 atoms, 200 k-points): 11 s (bands at 12 k-points) and 35 s (bands at 231 k-points) on 4 vCPUs.", "r²SCAN+SOC single point with band energies, 6 runs (6 atoms, 225 k-points): from 10 s (bands at 13 k-points) to 19 s (bands at 117 k-points) on 16 vCPUs (AMD EPYC), summing to 85 s.", "Gaussian-process model of a hybrid's correction to the bands, 3 runs: 1 to 2 s each on 4 vCPUs (AMD EPYC), summing to 5 s.", "HSE06+SOC single point with band energies, 2 runs (6 atoms, 60 k-points, light settings): 90 s (bands at 19 k-points) and 99 s (bands at 15 k-points) on 16 vCPUs (AMD EPYC).", "r²SCAN+SOC single point with band energies, 2 runs (6 atoms, 225 k-points): 49 s (bands at 164 k-points) and 57 s (bands at 165 k-points) on 16 vCPUs (Intel Xeon).", "BoltzTraP2, band interpolation and Boltzmann transport, 3 runs (6 atoms, 12 bands): from 20 s (621 irreducible k-points) to 23 s (456 irreducible k-points) on 4 vCPUs (AMD EPYC), summing to 65 s.", "Together these used 1.8 vCPU-hours."]}}